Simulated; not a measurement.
{"formula": "ZrNbPd", "space_group": "P4/nmm", "property": "optical response and colour of a metal", "method": {"name": "r²SCAN", "program": "dft", "known_error": "In our tests on 21 metals, its reflectance near 633 nm missed the measured one by 4 percentage points in the median, but by 19 to 28 in copper, TiN and AuAl₂, and in an earlier test by 38 in VN."}, "notes": ["The spectrum is that of independent particles, without local fields or spin–orbit coupling. The free electrons' damping isn't calculated, but taken as 0.1 eV. The transitions between bands are smeared by 0.1 eV, and their lifetimes, which would smooth peaks and dips, are left out.", "A reflectance is a flat surface's at normal incidence, and the colour is that of its mirror reflection in daylight. They and ε are means over polarisations. The film is free-standing and has that mean ε, and the sunlight is AM1.5G. The sphere is far smaller than the wavelength, and a value for a range is a mean over photon energy.", "The lowest plasmon is taken as the first energy at which ε₁ rises through zero with an ε₂ under 2, or under 5 if that zero is sharp. The strongest peak of energy loss can lie far higher. Over 8 eV ε₁ often grazes zero, so the plasmon can be many eV wide, and another zero could have counted. Its energy hasn't been tested against measurement."], "structure": {"origin_choice": 2, "cell": {"a": 3.433, "c": 9.386}, "sites": [["Zr", "2c", 0.25, 0.25, 0.2292], ["Nb", "2c", 0.25, 0.25, 0.5721], ["Pd", "2c", 0.25, 0.25, 0.914]], "relaxed_in": "r²SCAN", "starting_structure": "a calculated one from the Alexandria database"}, "values": {"unscreened_plasma_energy_of_free_electrons_eV": 4.17, "least_unscreened_plasma_energy_over_polarisations_eV": 3.96, "polarisation_of_plasmon_and_onset": "none, as they are those of the mean ε", "lowest_plasmon_eV": 10.38, "interband_onset_eV": null, "reflectance_percent": {"450 nm": 54, "550 nm": 55, "633 nm": 57, "650 nm": 57}, "permittivity_at_633_nm": {"ε1": -0.63, "ε2": 25}, "interband_ε2": {"0.5 eV": 76, "0.75 eV": 53, "1 eV": 47, "1.25 eV": 32, "1.5 eV": 27, "2 eV": 24, "3 eV": 17, "5 eV": 13}, "plasmonic_quality_−ε1/ε2_at_633_nm": 0.03, "colour_CIELAB": {"L*": 79, "a*": 2, "b*": 2, "C*": 2}, "sunlight_absorbed_by_an_opaque_piece_percent": 40, "daylight_through_a_10_nm_film_percent": 21, "width_of_hyperbolic_range_eV": 0.0, "absorption_of_a_small_sphere_in_water_um2_per_um3": {"400 to 700 nm": 13, "700 to 1350 nm": 4.6}, "mean_interband_ε2_from_800_to_2500_nm": 44}, "ground_state": {"method": "r²SCAN", "program": "dft", "energy_above_hull_meV_per_atom": 36, "magnetic_order": "none"}, "notes_on_the_results": {"notes": ["The free electrons' plasma energy is 4.17 eV (4.3 across c and 4.0 along c). The mean ε₁ first rises through zero at 1.74 eV, but with an ε₂ of 25 that is too damped to count as a plasmon. The lowest zero that is sharp, or has little loss, is the plasmon at 10.38 eV.", "The mean ε₂ of the transitions between bands is already over 1 at 0.3 eV, the lowest energy that is looked at, so no onset is given. A clear window, in which it stays under 1 just above the plasmon, is looked for only where the plasmon lies under 5 eV.", "At 633 nm, by axis, ε is −2.0 + 26i across c and 2.1 + 23i along c. Depending on the polarisation, it reflects 59% across c and 54% along c, a contrast of 5 points.", "The absorption of a small sphere of it in water has no strong, clear peak between 0.5 and 5 eV, but rises to 40 μm² per μm³ by 5 eV. The sphere's plasmon needs ε₁ near −3.5 and a small ε₂.", "From 1.30 eV to 3.06 eV, ε₁ is negative for one polarisation and positive for another, and that is the widest of several such stretches. But to count as hyperbolic it has to be larger in size than ε₂ in both, and no such range is 0.05 eV wide. Within that stretch it comes nearest at 1.40 eV, where ε is −9.1 + 31i across c and 6.4 + 21i along c."]}, "run_times": {"this_property": ["r²SCAN single point with independent-particle optics (6 atoms, 588 k-points, 147-point k-mesh for the optics, 108 bands, k·p interpolation between the k-points): 45 s on 4 vCPUs (AMD EPYC)."]}}